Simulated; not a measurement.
{"formula": "Sn3S4", "space_group": "C2/m", "property": "effective masses", "method": {"name": "r²SCAN+rVV10 without spin–orbit coupling or phonons, as the bare bands' conductivity masses, averaged over each edge's carriers at 300 K", "program": "The DFT code and BoltzTraP2 26.3.1", "known_error": "In our tests against HSE06 with spin–orbit coupling, r²SCAN's mean masses were 8% off for the electrons of 12 semiconductors and 13% off for the holes of nine, which were mostly too light."}, "notes": ["The layers lie in the ab plane.", "A carrier's mass is the harmonic mean over directions.", "The distance to the next band is the least at one k-point, among the states within 0.1 eV of the edge.", "Coordinates of k are in the reciprocal axes of the conventional cell."], "caution": "The crystal's structure or ground state is in some doubt; see the notes after the results.", "structure": {"cell": {"a": 15.052, "b": 3.766, "c": 6.293, "beta": 108.37}, "sites": [["Sn", "2a", 0, 0, 0], ["Sn", "4i", 0.2588, 0, 0.2745], ["S", "4i", 0.1462, 0, 0.8425], ["S", "4i", 0.4189, 0, 0.7339]], "relaxed_in": "r²SCAN+rVV10", "starting_structure": "a calculated one from the Alexandria database"}, "values": {"electron_mass_mₑ": 0.2, "electron_masses_by_direction_mₑ": {"at 5° from c": 0.091, "along b": 0.34, "at 5° from the normal to the bc plane": 1.2}, "electron_mass_within_layers_mₑ": 0.37, "electron_density_of_states_mass_mₑ": 0.38, "effective_density_of_conduction_states_at_300_K_per_cm3": 5.9e+18, "conduction_bottom_at": "zone-boundary point k = (1, 0, −0.5)", "distance_to_the_next_conduction_band_eV": 1.81, "hole_mass_mₑ": 0.35, "hole_masses_by_direction_mₑ": {"along c": 0.15, "along b": 0.72, "normal to the bc plane": 1.5}, "hole_mass_within_layers_mₑ": 0.75, "hole_density_of_states_mass_mₑ": 0.52, "effective_density_of_valence_states_at_300_K_per_cm3": 9.4e+18, "valence_top_at": "zone-boundary point k = (1, 0, −0.5)", "distance_to_the_next_valence_band_eV": 0.64}, "ground_state": {"method": "r²SCAN+rVV10", "program": "dft", "energy_above_hull_meV_per_atom": 90, "magnetic_order": "none"}, "notes_on_the_results": {"notes": ["The remaining notes are on the crystal's structure and ground state.", "In r²SCAN+rVV10, a gap as narrow as this crystal's is often half the real one, or less."]}, "run_times": {"this_property": ["r²SCAN+rVV10 single point with band energies, 5 runs (7 atoms, 135 k-points): from 5 s (bands at 112 k-points) to 10 s (bands at 277 k-points) on 16 vCPUs (AMD EPYC), summing to 35 s.", "BoltzTraP2, band interpolation and Boltzmann transport (7 atoms, 3 bands, 621 irreducible k-points): 11 s on 4 vCPUs (AMD EPYC).", "Together these used 10 vCPU-minutes."]}}